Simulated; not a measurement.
{"formula": "ZnSe", "space_group": "F-43m", "property": "point defect", "of": {"defect": "Ta on Zn's site"}, "method": {"name": "HSE06 supercell at one k-point, with the atoms relaxed from where r²SCAN left them after a search in PBEsol, and corrected for its size, with r²SCAN's changes of energy in a larger supercell of 128 atoms", "program": "VASP 6.6.1, with our DFT code for the band gap and the permittivities, and pydefect 0.10.1 for the correction", "known_error": "Twelve levels of V to Ni in five semiconductors, none an oxide or halide, lay 0.2 eV too near the valence band on average and up to 0.75; those tests had no larger supercell, no relaxation in the hybrid and no 4d or 5d guest. This method failed a later check on impurities of many sorts, though it would have passed without the cases in Ge. It missed 11 of 52 measured levels, and we allowed at most a fifth. With each missed one put at a band edge, it was off by 17% of the gap on average, and a guess of mid-gap by 24%. That leaves out 54 more, which it hadn't settled or hadn't been run for. Of the 33 in hosts other than Ge it missed 2, and was off by 9%, against that guess's 24%."}, "notes": ["Where Ta has a partly filled d or f shell, its levels are less sure, since its starting structures and spins come from semilocal functionals, and a hybrid too can misplace such a shell.", "Each charge's spin was chosen at a k-point that splits degenerate levels, and in PBEsol unless another came close there, so a higher one may be the true one. Only the nearest neighbours are listed, so longer bonds may be left out.", "Spin–orbit coupling is left out, though it is strong in the 5d shell of Ta, so any level or spin that involves that shell is less sure.", "The remaining notes are on the crystal's structure and ground state.", "The gap in r²SCAN is typically 20 to 30% too narrow, by our tests."], "caution": "Some of these results are doubtful; see the notes after them.", "structure": {"cell": {"a": 5.666}, "sites": [["Zn", "4a", 0, 0, 0], ["Se", "4c", 0.25, 0.25, 0.25]], "relaxed_in": "r²SCAN", "starting_structure": "a measured one from the Crystallography Open Database"}, "values": {"host_band_gap_eV": 2.42, "stable_charges": [3, 2, 1, 0], "further_charges_may_be_stable": true, "transition_levels": [{"charges": "+3/+2", "above_valence_band_eV": 0.47, "below_conduction_band_eV": 1.94}, {"charges": "+2/+1", "above_valence_band_eV": 0.88, "below_conduction_band_eV": 1.53}, {"charges": "+1/0", "above_valence_band_eV": null, "below_conduction_band_eV": null}], "capture_of_a_carrier": {"charge_before": 2, "captures": "electron", "zero_phonon_line_eV": 1.53, "relaxation_energy_eV": 0.28, "mean_phonon_energy_meV": 24, "huang_rhys_factor": 11.5, "classical_barrier_to_nonradiative_capture_eV": 1.39, "emission_peak_if_radiative_eV": 1.25, "emission_width_at_300_K_eV": 0.29}}, "ground_state": {"method": "r²SCAN", "program": "our DFT code", "energy_above_hull_meV_per_atom": 0, "magnetic_order": "none"}, "notes_on_the_results": {"notes": ["Charges from +3 to −3 were calculated, in a supercell of 54 atoms whose images lie 12.0 Å apart. There, at one mean-value k-point, away from Γ, VASP relaxed 35 defect structures with PBEsol, and then, with r²SCAN, the best at each charge that the defect held. A relaxation stops, often at its first step in the second functional, once it is predicted to gain under 4 meV more in the first or 8 meV in the second, and that gain is counted. One that runs out of steps may have up to 50 meV left. The size correction (after Kumagai and Oba) uses a static permittivity of 9.5.", "VASP then relaxed the perfect cell and seven of the defect's structures in HSE06, on the same lattice. The perfect cell's atoms hardly moved. The valence-band top is the perfect cell's highest level, moved by r²SCAN's step from its k-point to the true top, and the gap of 2.4 eV is HSE06's by our DFT code.", "With r²SCAN, VASP also relaxed the states that are stable or nearly so in a larger supercell, of 128 atoms whose images lie 16.0 Å apart, and corrected them likewise. That changed their energies by −0.01 eV at +3, +0.02 eV at +2, +0.01 eV at +1 and +0.02 eV at 0. HSE06 wasn't run in that cell, and its energies at those charges are given the same changes.", "As the Fermi level rises through the gap, the defect's charge goes from +3 to +2, then +1, then 0. (+3/+2) lies 0.47 eV above the valence-band top and 1.94 eV below the conduction-band bottom. (+2/+1) lies 0.88 eV above the valence-band top and 1.53 eV below the conduction-band bottom. (+1/0) isn't settled: at a charge of 0, a further electron may well be held like the one before it, but this method can't show by how much. It isn't known whether the defect can turn negative.", "Counting from the valence-band top, the study from r²SCAN's energies, in the same gap, has (+3/+2) at 0.48 eV; (+2/+1) at 0.86 eV; (+1/0) not settled.", "At a charge of +3, it has 4 Se at 2.41 Å, where Zn had 4 Se at 2.45 Å. At a charge of +2, with one unpaired electron and 86% of the atoms' spin on one Ta, it has 4 Se at 2.47 Å, where Zn had 4 Se at 2.45 Å. At a charge of +1, with two unpaired electrons and 87% of the atoms' spin on one Ta, it has 4 Se at 2.52 Å, where Zn had 4 Se at 2.45 Å.", "The defect's own relaxation in HSE06 gained 0.01 eV at +3, 0.00 eV at +2, 0.02 eV at +1, 0.01 eV at 0, 0.03 eV at −1, 0.04 eV at −2 and 0.04 eV at −3.", "At a charge of +2 the defect can capture an electron from the conduction-band bottom, which frees 1.53 eV. The atoms then move, by 1.9 amu^½ Å in mass-weighted distance, and give 0.28 eV to phonons, so the emission peaks at 1.25 eV. Of that relaxation, 0.08 eV is the correction for the cell's size, mostly for the ions' polarisation beyond it. The motion and its forces are only those within the cell. By the forces that set off that motion, the phonons' mean energy is 24 meV, and so the Huang–Rhys factor is 12. That makes the band 0.20 eV wide at half its height in the cold, and 0.29 eV at 300 K. The two states' parabolas cross 1.4 eV up, which is the classical barrier to capture without light. Any error in HSE06's gap passes into these energies. Stiff modes rule the phonons' mean energy, so the Huang–Rhys factor is a lower bound. This isn't the light of a transition within Ta's own d or f shells, which wasn't calculated. In our one test, HSE06 put the emission of C in GaN 0.6 eV too low.", "These further numbers aren't settled. By HSE06's own states, at +3, +2, +1, 0, −1, −2 and −3, (+1/0) lies 0.07 eV inside the conduction band.", "HSE06 often makes so wide a gap too narrow, by a few tenths of an eV or, in the widest, by over 2 eV, so levels may lie further from one edge or both than is given, and one just inside the true gap may be missed.", "The functionals r²SCAN, HSE06 and DD-RSH-CAM agree that this defect can turn positive (a donor level), and that it is stable at a charge of +3, +2, +1 and 0. A level counts here however deep it is, and needn't dope the crystal. Further charges may be stable in r²SCAN and HSE06. Of the levels that can be compared, (+3/+2) differs most: r²SCAN, HSE06 and DD-RSH-CAM put it 19%, 19% and 22% of the way up their gaps, and differ by 3% of the gap. Levels that aren't settled in r²SCAN, HSE06 or DD-RSH-CAM are left out of this comparison, and the functionals may differ more on those. These results aren't independent: each hybrid starts from r²SCAN's structures and spins and tries no other charge, and r²SCAN takes HSE06's band edges.", "Across a series of dopants on Zn's site in this crystal, r²SCAN, HSE06 and DD-RSH-CAM mostly agree on the trend of the levels that all three give as values. Among 9 dopants, 42 pairs of those levels have the same charges and lie at least 5% of the gap apart in some functional, and all three put 40 of these pairs in the same order. That leaves out any level that one of them doesn't settle, on which they may agree less. On whether a dopant can turn positive, negative, both or neither anywhere in the gap, they agree for 8 of the 11 whose stable charges all three give."]}, "run_times": {"this_property": ["Our DFT code, r²SCAN single point (2 atoms, 6×6×6 k-mesh): 4 s on 4 vCPUs (Intel Xeon).", "Our DFT code, HSE06 single point (2 atoms, 6×6×6 k-mesh): 4 s on 16 vCPUs (Intel Xeon).", "Our DFT code, r²SCAN single point with band energies (2 atoms, 7×7×7 k-mesh, bands at 4 k-points): 4 s on 4 vCPUs (Intel Xeon).", "Our DFT code, r²SCAN DFPT Γ-point phonons, permittivity and Born charges with their ground state (2 atoms, 7×7×7 k-mesh, 10×10×10 k-mesh for the density and further k-points of its own for the field's response): 21 s on 4 vCPUs (Intel Xeon).", "pydefect, finite-size charge corrections, 48 runs: 1 to 4 s each on 4 vCPUs, summing to 1.7 min.", "Its runs, timed or not, include those on the perfect crystal, and the semilocal search for the defect's structures."]}}